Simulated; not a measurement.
{"formula": "Sr(VO)2(PO4)2", "space_group": "Fdd2", "property": "surface energy and band edges", "of": {"face": "(1 1 1)", "terminations": ["O (out of SrO), with half a plane of O at 0.93 Å and P at 1.25 Å beneath it as cut", "half a plane of O, with O at 0.32 Å, O at 0.46 Å, O at 0.78 Å, Sr (out of SrO) at 0.93 Å and P at 1.20 Å beneath it as cut"]}, "method": {"name": "r²SCAN+U (U = 1 eV on V) on a slab", "program": "dft"}, "notes": ["The cut isn't flat, but goes round some atoms.", "The cut breaks 8.4 V–O (1.62 to 2.07 Å) and 6.7 Sr–O (2.46 to 2.73 Å) bonds per nm², for the two new faces together.", "The slab's two sides differ, so its energy and stress are their means, and any pair of numbers is in the order of the terminations.", "With a U, the d or f electrons at a face may have several states, and no other was sought.", "The slab is bare and stoichiometric. A learned potential (PET-OMat) chose its cut.", "The remaining notes are on the crystal's structure and ground state.", "r²SCAN+U can choose the wrong magnetic order, or give one to a crystal that really has none.", "A U can give moments to a compound with one d electron that really has none, as it does the metal SrVO₃, and VO₂, whose ions really pair."], "caution": "Some of these results are doubtful; see the notes after them.", "values": {"mean_surface_energy_J_per_m2": null, "ionisation_energy_eV": null, "electron_affinity_eV": null}, "structure": {"cell": {"a": 11.894, "b": 15.987, "c": 7.257}, "sites": [["Sr", "8a", 0, 0, 0], ["V", "16b", 0.1108, 0.1185, 0.6052], ["P", "16b", 0.0001, 0.2094, 0.9949], ["O", "16b", 0.002, 0.084, 0.4934], ["O", "16b", 0.0102, 0.151, 0.8274], ["O", "16b", 0.0132, 0.3469, 0.6659], ["O", "16b", 0.103, 0.2324, 0.485], ["O", "16b", 0.1055, 0.2654, 0.0053]], "relaxed_in": "r²SCAN+U (U = 1 eV on V)", "starting_structure": "a measured one from the Crystallography Open Database", "slab": {"atoms": 90, "thickness_A": 17.3, "surface_cell": {"a": 6.97, "b": 8.78, "gamma": 102.4}}}, "ground_state": {"method": "r²SCAN+U", "program": "dft", "energy_above_hull_meV_per_atom": 0, "magnetic_order": "ferromagnetic", "kind_of_order_is_decided_in_this_method": false}, "notes_on_the_results": {"notes": ["As cut, the slab has an electric field inside, from a polar cut or from charge that passes between its sides, and it wasn't relaxed. Another termination of this face needn't have one. Such a field tilts a slab's levels, and makes its energy depend on its thickness. So its figures are unreliable, and none is given as a value.", "The remaining notes are on the crystal's structure and ground state.", "The magnetic order is undecided, since the lowest states are too close to rank with confidence.", "The gap depends on the order: in r²SCAN+U and on the same k-points, another state, with opposed spins and no net moment, has a gap that is 0.12 eV wider."], "on_the_method": {"known_error": "None applies, since it gives no value."}}, "run_times": {"this_property": ["The learned potential PET-OMat, first guess at the structure, which DFT may not use (30 atoms): 9 s on 4 vCPUs (Intel Xeon).", "The learned potential PET-OMat, screening and relaxations of candidate slabs, 5 runs: from 1.7 min (at most 96 atoms, 1 face) to 5.6 min (at most 200 atoms, 6 faces) on 16 vCPUs, summing to 17 min.", "r²SCAN+U relaxation in a fixed cell, 5 runs (spin-polarised): from 43 s (30 atoms, 36 k-points, 6 steps) to 8.2 min (60 atoms, 6 k-points, cell with vacuum, 29 steps) on 16 vCPUs (AMD EPYC), summing to 15 min.", "r²SCAN+U single point, 11 runs (spin-polarised): from 26 s (30 atoms, 54 k-points) to 18 min (150 atoms, 9 k-points, cell with vacuum) on 16 vCPUs (AMD EPYC), summing to 38 min.", "r²SCAN+U single point (30 atoms, 36 k-points, spin-polarised): 52 s on 4 vCPUs (AMD EPYC).", "r²SCAN+U single point (90 atoms, 56 k-points, spin-polarised, cell with vacuum): 14 min on 32 vCPUs (Intel Xeon).", "r²SCAN+U single point with band energies (90 atoms, 9 k-points, bands at 20 k-points, spin-polarised, cell with vacuum): 4.0 min on 16 vCPUs (AMD EPYC).", "r²SCAN+U single point with band energies (30 atoms, 3×3×3 k-mesh, bands at 1 k-point, spin-polarised): 36 s on 4 vCPUs (AMD EPYC).", "HSE06 single point with band energies (30 atoms, 3×3×3 k-mesh, bands at 5 k-points, spin-polarised): 2.4 min on 16 vCPUs (AMD EPYC).", "HSE06 single point (60 atoms, 4 k-points, spin-polarised, cell with vacuum): 28 min on 16 vCPUs (AMD EPYC).", "r²SCAN+U single point (150 atoms, 48 k-points, spin-polarised, cell with vacuum): 96 min on 32 vCPUs (Intel Xeon).", "Together these used 87 vCPU-hours.", "These runs were for 4 cuts of its faces together."]}}